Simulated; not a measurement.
{"material": "amorphous Si₀.₉Ti₀.₁O₁.₇₁N₀.₁₉ on 4H-SiC", "family": "amorphous insulators on GaN and silicon carbide", "design": {"channel": "4H-SiC", "host": "Si", "guest": "Ti", "share": 0.1, "nitrogen": 0.1}, "what": "one cell of amorphous Si₀.₉Ti₀.₁O₁.₇₁N₀.₁₉", "formula": "Ti4N8O68Si36", "method": "Quenched from the melt with the learned potential PET-MAD, which also gave the vibrations, and relaxed with its cell in r²SCAN (our DFT code). The gap with vibrations is from one snapshot, so its difference from the gap at rest is noisy. A gap is at Γ. It passes over one filled level for every 20 anions, and up to as many empty ones that are spread over fewer than ten atoms. The optical permittivity is from r²SCAN in VASP.", "check_against_measurements": {"summary": "Barriers for holes were compared with 18 photoemission values from three groups, mostly of simple oxides on GaN. A change of insulator within one group's values was 0.63 eV off, against 1.03 eV for predicting no change, but among the metal oxides alone it was hardly better than predicting no change. Barriers for electrons failed the same check (1.6 eV off, no better than no change), and oxynitrides, the interface's own dipole and the other properties are unchecked.", "properties": {"barrier for holes": {"bar": "missed, with an error in a change of 0.63 eV, where 0.5 was allowed and predicting no change gives 1.03", "least_change_taken_as_resolved": "0.65 eV"}}, "failed": {"barrier for electrons": "an error in a change of 1.63 eV, against a bar of 0.50 and 1.60 for predicting no change"}}, "caveats": ["The hybrid's gaps of these glasses can miss those of real films by about 2 eV either way. Silica's is 9.9 eV against a measured 8.9 (Afanas'ev and Stesmans, 2000), and MgO's barriers on GaN are 2.3 eV for holes and 0.1 for electrons, against a measured 1.2 and 2.8 (Supardan and colleagues, 2019)."], "caution": "Some of these results are doubtful; see the notes after them.", "quench_ps": 13.8, "partly_crystallised": false, "density_g_cm3": 2.481, "optical_permittivity_zz": 2.546, "gap_ev": {"r2scan": 3.911, "hse06": 5.127, "dielectric_dependent_pbe0": 7.342, "dielectric_dependent_pbe0_with_vibrations": 7.449}, "cations": {"Si": {"anions_around": 4.0, "median_bond_angstrom": 1.628}, "Ti": {"anions_around": 5.0, "median_bond_angstrom": 1.892}}, "largest_force_left_ev_angstrom": 0.045, "structure_from_learned_potential": {"lattice_angstrom": [[11.733, 0.0, 0.0], [0.0, 11.733, 0.0], [0.0, 0.0, 11.733]], "sites_fractional": [["Si", 0.7866, 0.4375, 0.5958], ["O", 0.3663, 0.7448, 0.1414], ["O", 0.709, 0.3605, 0.5072], ["O", 0.4452, 0.6197, 0.6374], ["O", 0.1543, 0.0946, 0.491], ["O", 0.3738, 0.039, 0.1153], ["Si", 0.8257, 0.5018, 0.0412], ["Si", 0.6902, 0.3424, 0.3712], ["O", 0.8134, 0.3285, 0.3139], ["Si", 0.8581, 0.0298, 0.3251], ["O", 0.244, 0.5673, 0.0691], ["O", 0.9461, 0.0786, 0.6473], ["Si", 0.3962, 0.0522, 0.978], ["Ti", 0.1337, 0.0414, 0.3469], ["O", 0.0574, 0.1588, 0.0464], ["O", 0.4137, 0.2537, 0.1623], ["O", 0.0053, 0.7604, 0.9528], ["Ti", 0.2773, 0.807, 0.247], ["O", 0.8178, 0.7656, 0.5602], ["O", 0.7058, 0.8731, 0.9241], ["Si", 0.443, 0.9286, 0.4571], ["Si", 0.3127, 0.7708, 0.8177], ["O", 0.519, 0.4658, 0.4986], ["O", 0.3872, 0.886, 0.3391], ["Si", 0.6735, 0.3041, 0.9609], ["Si", 0.3586, 0.6428, 0.0503], ["O", 0.775, 0.3941, 0.972], ["N", 0.205, 0.1422, 0.231], ["O", 0.0391, 0.6459, 0.7639], ["O", 0.898, 0.459, 0.1507], ["O", 0.6601, 0.0558, 0.8178], ["O", 0.5595, 0.3637, 0.0079], ["O", 0.7155, 0.5756, 0.0835], ["O", 0.1634, 0.3454, 0.1075], ["Si", 0.6332, 0.1722, 0.7483], ["Si", 0.3202, 0.5608, 0.3508], ["O", 0.5488, 0.0218, 0.447], ["O", 0.0209, 0.2846, 0.248], ["O", 0.636, 0.4588, 0.3178], ["Si", 0.1109, 0.2278, 0.1573], ["Si", 0.2626, 0.4385, 0.1172], ["O", 0.8762, 0.3349, 0.6266], ["Si", 0.9964, 0.0498, 0.9854], ["O", 0.8321, 0.1195, 0.4339], ["N", 0.6038, 0.6284, 0.8844], ["O", 0.673, 0.2768, 0.8264], ["Si", 0.4168, 0.2561, 0.632], ["Si", 0.2511, 0.0745, 0.5869], ["O", 0.4696, 0.944, 0.9357], ["O", 0.1121, 0.7135, 0.5428], ["Si", 0.3488, 0.1403, 0.2083], ["Si", 0.7624, 0.9859, 0.8755], ["Si", 0.8992, 0.3335, 0.2083], ["Si", 0.6946, 0.6202, 0.7766], ["O", 0.7156, 0.5018, 0.7016], ["Si", 0.4429, 0.2954, 0.0335], ["N", 0.8533, 0.8949, 0.3496], ["O", 0.6749, 0.1849, 0.035], ["Si", 0.0269, 0.81, 0.0836], ["Si", 0.8959, 0.7739, 0.296], ["Si", 0.7833, 0.7886, 0.6921], ["O", 0.4369, 0.8048, 0.7591], ["Si", 0.1032, 0.7336, 0.6777], ["O", 0.0177, 0.9475, 0.0725], ["O", 0.7862, 0.0675, 0.2076], ["O", 0.3555, 0.6922, 0.921], ["O", 0.2936, 0.1963, 0.6346], ["O", 0.8368, 0.923, 0.7576], ["O", 0.4875, 0.8223, 0.5357], ["N", 0.6422, 0.7458, 0.7002], ["N", 0.8252, 0.6923, 0.7917], ["O", 0.2947, 0.4629, 0.2528], ["O", 0.4076, 0.1245, 0.3301], ["O", 0.3495, 0.9947, 0.5362], ["O", 0.1565, 0.8814, 0.3709], ["O", 0.4725, 0.2341, 0.5093], ["Si", 0.4111, 0.4997, 0.5745], ["O", 0.9122, 0.5614, 0.9515], ["O", 0.3462, 0.3896, 0.0159], ["Ti", 0.8488, 0.1822, 0.574], ["Ti", 0.5635, 0.8112, 0.9111], ["O", 0.4503, 0.1793, 0.958], ["O", 0.7112, 0.1586, 0.6357], ["O", 0.6407, 0.6423, 0.4656], ["O", 0.1496, 0.7987, 0.145], ["O", 0.236, 0.7227, 0.7155], ["O", 0.4549, 0.5992, 0.3352], ["O", 0.8376, 0.5452, 0.5244], ["O", 0.6165, 0.2271, 0.3484], ["O", 0.5003, 0.1906, 0.7206], ["O", 0.475, 0.5683, 0.0705], ["O", 0.3066, 0.5125, 0.4829], ["O", 0.8068, 0.6749, 0.3386], ["O", 0.2732, 0.0733, 0.913], ["Si", 0.1926, 0.9956, 0.835], ["Si", 0.5655, 0.547, 0.3978], ["O", 0.9207, 0.7625, 0.1582], ["N", 0.2403, 0.6813, 0.3436], ["O", 0.2036, 0.0094, 0.6987], ["N", 0.0481, 0.0175, 0.8523], ["Si", 0.7911, 0.1331, 0.0876], ["O", 0.0336, 0.8561, 0.6876], ["Si", 0.977, 0.9744, 0.7302], ["Si", 0.5173, 0.152, 0.4089], ["Si", 0.7791, 0.6602, 0.4712], ["Si", 0.5971, 0.619, 0.0269], ["N", 0.8488, 0.0598, 0.9684], ["O", 0.01, 0.715, 0.3515], ["O", 0.2342, 0.8693, 0.8711], ["O", 0.8643, 0.2462, 0.1086], ["Si", 0.5043, 0.7457, 0.6474], ["O", 0.3956, 0.3911, 0.6594], ["O", 0.995, 0.0648, 0.3022], ["Si", 0.9471, 0.6658, 0.8684], ["Si", 0.1272, 0.7456, 0.4094], ["O", 0.5729, 0.757, 0.0516]]}, "structure_after_r2scan": {"lattice_angstrom": [[12.029, 0.064, -0.225], [0.064, 11.587, -0.341], [-0.225, -0.341, 11.554]], "sites_fractional": [["Si", 0.7854, 0.4381, 0.5932], ["O", 0.3643, 0.7461, 0.1411], ["O", 0.711, 0.3555, 0.5014], ["O", 0.4506, 0.6206, 0.6362], ["O", 0.1582, 0.1022, 0.4935], ["O", 0.3654, 0.0409, 0.1125], ["Si", 0.823, 0.5123, 0.0462], ["Si", 0.6899, 0.3315, 0.363], ["O", 0.8102, 0.3268, 0.3058], ["Si", 0.8685, 0.033, 0.3245], ["O", 0.2507, 0.5652, 0.0601], ["O", 0.9407, 0.0738, 0.6528], ["Si", 0.3941, 0.054, 0.9775], ["Ti", 0.1367, 0.0447, 0.3466], ["O", 0.0581, 0.1571, 0.0523], ["O", 0.4108, 0.2567, 0.1715], ["O", 0.0063, 0.7551, 0.9478], ["Ti", 0.2735, 0.8021, 0.2481], ["O", 0.809, 0.767, 0.5582], ["O", 0.7071, 0.8771, 0.9279], ["Si", 0.4399, 0.9299, 0.4622], ["Si", 0.3116, 0.7681, 0.8147], ["O", 0.5239, 0.4634, 0.4951], ["O", 0.379, 0.8882, 0.3411], ["Si", 0.6694, 0.3057, 0.9731], ["Si", 0.3619, 0.6407, 0.0443], ["O", 0.7657, 0.3993, 0.9832], ["N", 0.2053, 0.152, 0.2378], ["O", 0.0288, 0.6358, 0.7545], ["O", 0.8954, 0.471, 0.1583], ["O", 0.6622, 0.0511, 0.8122], ["O", 0.5595, 0.3617, 0.0292], ["O", 0.7168, 0.592, 0.0874], ["O", 0.1617, 0.3464, 0.1001], ["Si", 0.6335, 0.1691, 0.7484], ["Si", 0.3213, 0.5589, 0.3512], ["O", 0.5454, 0.0184, 0.453], ["O", 0.0247, 0.3023, 0.2509], ["O", 0.6266, 0.4428, 0.3084], ["Si", 0.112, 0.2364, 0.162], ["Si", 0.2617, 0.437, 0.1095], ["O", 0.8749, 0.3388, 0.6318], ["Si", 0.9972, 0.0464, 0.9887], ["O", 0.8374, 0.1264, 0.4352], ["N", 0.6045, 0.634, 0.8834], ["O", 0.6654, 0.2768, 0.8354], ["Si", 0.4218, 0.2565, 0.6346], ["Si", 0.2524, 0.079, 0.5931], ["O", 0.4693, 0.9461, 0.9337], ["O", 0.1095, 0.7071, 0.5383], ["Si", 0.3443, 0.1445, 0.2112], ["Si", 0.7631, 0.9846, 0.8753], ["Si", 0.9014, 0.3433, 0.2096], ["Si", 0.6906, 0.6231, 0.7755], ["O", 0.7102, 0.5014, 0.6966], ["Si", 0.4455, 0.2936, 0.0442], ["N", 0.8663, 0.898, 0.3479], ["O", 0.6812, 0.1857, 0.0414], ["Si", 0.024, 0.8067, 0.0833], ["Si", 0.9003, 0.7708, 0.2929], ["Si", 0.7778, 0.7874, 0.692], ["O", 0.4297, 0.8053, 0.7574], ["Si", 0.0966, 0.7227, 0.6762], ["O", 0.0136, 0.9458, 0.077], ["O", 0.7991, 0.0721, 0.2059], ["O", 0.3552, 0.6882, 0.9153], ["O", 0.2998, 0.2026, 0.6418], ["O", 0.8359, 0.9192, 0.7578], ["O", 0.4847, 0.8214, 0.5352], ["N", 0.6388, 0.7507, 0.7025], ["N", 0.8207, 0.6907, 0.7887], ["O", 0.2931, 0.4604, 0.248], ["O", 0.4086, 0.1198, 0.3303], ["O", 0.3507, 0.9973, 0.5448], ["O", 0.1544, 0.8818, 0.3746], ["O", 0.4754, 0.2367, 0.51], ["Si", 0.4193, 0.4964, 0.5722], ["O", 0.9036, 0.5605, 0.9492], ["O", 0.3468, 0.3813, 0.0141], ["Ti", 0.8472, 0.1826, 0.5828], ["Ti", 0.5663, 0.8181, 0.9124], ["O", 0.4571, 0.1755, 0.964], ["O", 0.7112, 0.161, 0.6372], ["O", 0.6436, 0.6378, 0.4507], ["O", 0.1457, 0.7943, 0.1457], ["O", 0.2265, 0.7099, 0.719], ["O", 0.4519, 0.5941, 0.3341], ["O", 0.8336, 0.543, 0.5217], ["O", 0.6175, 0.2129, 0.3461], ["O", 0.503, 0.1837, 0.7188], ["O", 0.4807, 0.5735, 0.0641], ["O", 0.3138, 0.5071, 0.4803], ["O", 0.8129, 0.6741, 0.3345], ["O", 0.2745, 0.0827, 0.9098], ["Si", 0.1914, 0.9989, 0.8343], ["Si", 0.5629, 0.5383, 0.391], ["O", 0.9206, 0.7576, 0.1515], ["N", 0.2415, 0.6798, 0.3457], ["O", 0.198, 0.0139, 0.6967], ["N", 0.05, 0.0132, 0.8553], ["Si", 0.7997, 0.1367, 0.0873], ["O", 0.0291, 0.848, 0.6873], ["Si", 0.974, 0.9688, 0.7319], ["Si", 0.5191, 0.148, 0.4093], ["Si", 0.7776, 0.6569, 0.4636], ["Si", 0.5981, 0.6288, 0.0275], ["N", 0.8534, 0.0606, 0.9659], ["O", 0.0147, 0.7089, 0.3408], ["O", 0.2391, 0.8737, 0.8689], ["O", 0.873, 0.251, 0.1038], ["Si", 0.5027, 0.749, 0.6479], ["O", 0.408, 0.3954, 0.662], ["O", 0.0002, 0.0746, 0.3065], ["Si", 0.9419, 0.6585, 0.8628], ["Si", 0.1273, 0.7442, 0.4071], ["O", 0.5718, 0.7687, 0.055]]}, "notes_on_the_results": {"known_limit": "Against 12 measured cases on GaN and SiC, ten of this method's conduction edges were within about 0.8 eV, as often high as low. MgO's was about 3 eV too low, and that of an oxide of Al and Ti 1.5 eV too high. So a change in the barrier for electrons between insulators was no better than predicting none. "}, "run_times": ["r²SCAN and HSE06 on the channel's crystal in our DFT code (8 atoms): 8 s on 16 vCPUs (Intel Xeon).", "melt, quench and vibrations of the glass with PET-MAD, 6 runs (116 atoms): 2,760 to 3,113 s each on 4 vCPUs (AMD EPYC).", "r²SCAN relaxation of the glass in our DFT code, 6 runs (116 atoms): 142 to 260 s each on 16 vCPUs (AMD EPYC).", "levels of the glass in our DFT code, once with HSE06 and twice with dielectric-dependent PBE0, 6 runs (116 atoms): 180 to 379 s each on 16 vCPUs (AMD EPYC, Intel Xeon).", "melt and quench of the insulator on the channel with PET-MAD, 10 runs (290 atoms): 681 to 2,404 s each on 16 vCPUs (AMD EPYC, Intel Xeon).", "r²SCAN relaxation of the stack in our DFT code, 10 runs (386 atoms): 150 to 489 s each on 16 vCPUs (AMD EPYC, Intel Xeon)."]}